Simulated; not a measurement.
{"molecule": "SeMeCl", "what": "The cross section and rate for the ionisation of chloro(methyl)selenium by electrons, with its polarisability, in the gas", "formula": "CH3ClSe", "ligands": {"Me": "methyl"}, "about": "Each species is calculated as one molecule in vacuum, in its lowest form found. Molecules are chosen to fill series, and some have never been made.", "series": ["The ions of MMeCl, in the gas", "The ions of SeClX, in the gas", "The ions of SeMeX, in the gas", "The ions of SeMe₂₋ₙClₙ, in the gas"], "method": {"structure": "The lowest form found of the neutral, a singlet, from starts that the learned potential OrbMol-v2 proposed. It was relaxed in ωB97X-D3(BJ), in PySCF.", "cross_section": "The binary-encounter-Bethe (BEB) model of Kim and Rudd (Phys. Rev. A 50, 3954), a formula with no fitted constant, on the binding and kinetic energies of Hartree–Fock orbitals from PySCF 2.15.1. Those are in def2-TZVP. The level with the largest share (95%) of the orbital that ωB97X-D3(BJ)'s ion lacks is moved to ωB97M-V's vertical ionisation energy, as is any that lies above that, and the others keep Hartree–Fock's energies, which are often too deep. The rates depend strongly on those levels, so they're rougher than the peak. It's the total over all the ions that a collision gives, but leaves out excitation followed by autoionisation. Orbitals of like energies are listed together. Atoms beyond Ne have that basis uncontracted, and SBKJC core potentials, after Huo and Kim (Chem. Phys. Lett. 319, 576). Ionisation from those cores is left out.", "on_G₀W₀'s_levels": "The same sum, on ωB97X-D3(BJ)'s orbitals in that basis, with their binding energies from PySCF's G₀W₀ (density-fitted, by analytic continuation), and with no level moved. Each estimates a band of the photoelectron spectrum, without spin–orbit coupling, though beyond about 20 eV a real band often breaks up into satellites. Levels that DFT puts deeper than 40 eV only keep DFT's energies, and are marked so. A level's make-up is Löwdin's, in the free atoms' orbitals.", "dipole_and_polarisability": "ωB97M-V without its VV10 term, in PySCF, with all electrons in x2c-TZVPPall and diffuse functions. The polarisability is the electronic part alone, from the dipole in small static fields."}, "checks_against_measurements": ["On 13 measured peak cross sections of main-group molecules (etchants, CO2 and halides of Si, Ga, Ge and Sn), BEB on Hartree–Fock's levels is off by a mean of 1.54 Å² (20.6%), and it misses the limits that were set beforehand (20% in values, 50% in their differences, and 85% of those with the right sign). Its mean signed error is -9.8%, and its largest is 3.71 Å². Its differences between related molecules are 38% off, and 10 of the 11 that are clearly not zero have the right sign. On those 13, BEB on G₀W₀'s levels is off by 22.7%, and misses the limits too. On 7 more (alcohols, oxides of nitrogen and C2H2), which are too few to judge, the two are off by 12.5% and 20.6%, or 16.1% and 19.5% with a rough value for SiMe4.", "The rates, and the cross sections away from the peak, aren't checked.", "On 240 measured photoelectron bands up to 20 eV, of 50 small closed-shell molecules with no metal (matched in order), G₀W₀ is off by a mean of 0.24 eV (1.6%) and at most 1.0 eV, which passes the limit of 3% that was set beforehand. On 58 measured first bands of closed shells, many with heavy atoms, G₀W₀ is off by a mean of 0.15 eV (1.3%) and at most 0.5 eV, which passes the limit of 3% that was set beforehand. Radicals' aren't checked.", "On 16 measured polarisabilities (of hydrides, halides, three metallocenes and OsO4), ωB97M-V is off by a mean of 0.31 Å³ (3.6%), which passes the limit of 6% that was set beforehand, as do its trends. It had no case like this one, so this counts as unchecked."], "vertical_ionisation_energy_eV": {"ωB97M-V": 8.85, "PBE0-D3(BJ)": 8.77, "r²SCAN-D4": 8.69, "B2GP-PLYP-D3(BJ)": 8.82, "CCSD(T)": 8.9}, "Hartree–Fock_orbitals_[binding_eV,kinetic_eV,electrons]": [[9.2, 19.4, 2, "moved to the ionisation energy"], [11.7, 24.4, 2], [13.3, 21.9, 4], [14.4, 22.7, 2], [16.5, 25.0, 4], [22.8, 20.7, 2], [27.3, 27.1, 2], [30.4, 13.6, 2], [306.7, 436.0, 2]], "BEB_cross_section_Å²": {"10 eV": 0.272, "12 eV": 0.773, "15 eV": 1.97, "20 eV": 4.39, "30 eV": 7.56, "50 eV": 9.94, "70 eV": 10.2, "100 eV": 9.69, "200 eV": 7.38, "500 eV": 4.18, "1000 eV": 2.5}, "its_peak": {"eV": 66, "Å²": 10.2}, "BEB_rate_coefficient_for_Maxwellian_electrons_m³_per_s": {"kT = 2 eV": {"value": 4.1e-16, "with_the_methods'_highest_and_lowest_ionisation_energies": [4e-16, 4.5e-16]}, "kT = 3 eV": {"value": 2.8e-15, "with_the_methods'_highest_and_lowest_ionisation_energies": [2.8e-15, 3e-15]}, "kT = 5 eV": {"value": 1.6e-14, "with_the_methods'_highest_and_lowest_ionisation_energies": [1.6e-14, 1.7e-14]}, "kT = 10 eV": {"value": 7.8e-14, "with_the_methods'_highest_and_lowest_ionisation_energies": [7.8e-14, 8e-14]}}, "on_G₀W₀'s_levels": {"G₀W₀_levels_[binding_eV,kinetic_eV,electrons,make-up]": [[8.9, 19.9, 2, "77% Se 4p"], [11.2, 25.2, 2, "64% Cl 3p"], [12.4, 21.7, 2, "80% Cl 3p"], [12.8, 22.4, 2, "46% Cl 3p, 30% Se 4p"], [13.8, 23.3, 2, "38% Cl 3p, 27% Se 4p"], [15.5, 24.9, 4, "54% C 2p, 30% H 1s"], [20.6, 22.9, 2, "41% Se 4s"], [23.9, 26.1, 2, "34% C 2s, 24% Cl 3s"], [26.0, 13.6, 2, "58% Cl 3s, 24% Se 4s"], [280.6, 435.5, 2, "99% C 1s", "DFT's"]], "BEB_cross_section_Å²": {"10 eV": 0.254, "12 eV": 0.796, "15 eV": 2.23, "20 eV": 4.9, "30 eV": 8.4, "50 eV": 10.9, "70 eV": 11.1, "100 eV": 10.5, "200 eV": 7.93, "500 eV": 4.47, "1000 eV": 2.66}, "its_peak": {"eV": 64, "Å²": 11.2}, "BEB_rate_coefficient_for_Maxwellian_electrons_m³_per_s": {"kT = 2 eV": 4.4e-16, "kT = 3 eV": 3.1e-15, "kT = 5 eV": 1.8e-14, "kT = 10 eV": 8.7e-14}, "agreement": "Its first level, at 8.90 eV, is 1% above ωB97M-V's vertical ionisation energy. Its peak is 9% above that on Hartree–Fock's levels, and its rate at kT = 3 eV is 9% above theirs."}, "in_ωB97M-V": {"dipole_moment_D": 2.25, "mean_polarisability_Å³": 8.47}, "atoms_in_ωB97X-D3(BJ)_Å": "Se 0.000 0.000 0.000; C -0.167 0.630 -1.817; H -1.157 1.085 -1.886; H -0.096 -0.207 -2.509; H 0.598 1.376 -2.023; Cl 1.995 -0.804 -0.184", "run_times": ["ωB97X-D3(BJ) relaxations of a neutral species, with its vibrations, and its single points in four functionals and with spin–orbit coupling, and its ions at that structure, its Hartree–Fock orbitals and its dipole in small fields, in PySCF (6 atoms): 274 s on 4 vCPUs (AMD EPYC).", "ωB97X-D3(BJ) single points of a neutral and its cation, with the neutral's Hartree–Fock orbitals and G0W0 levels, in PySCF (6 atoms): 34 s on 4 vCPUs (Intel Xeon)."]}